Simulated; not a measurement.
{"subject": "MgZnO₂ with Nb on 12.5% of the Zn sites (2.6×10²¹ cm⁻³)", "series": ["Dopants on 12.5% of the Zn sites of MgZnO₂ (2.6×10²¹ cm⁻³)", "Nb on Zn in MgZnO₂"], "host": {"name": "MgZnO₂", "space_group": "Pmc2_1", "conventional_vectors_ang": {"a": [-3.265, 0.0, 0.0], "b": [0.0, 5.614, 0.0], "c": [0.0, 0.0, -5.153]}, "about": "Its lattice was relaxed beforehand in our DFT code, with r²SCAN. It's an ordered model of an alloy whose real crystals are usually disordered.", "conduction_edge_at": "Γ", "valence_edge_at": "Γ"}, "cell": {"about": "One neutral dopant in a periodic cell with the undoped lattice, so the dopants form an ordered array, all of them substitutional, with no pairs, clusters or compensating defects. It doesn't show whether so much can be dissolved, or how much of it would be active in a real sample. In particular, one neutral dopant can't form a negative DX centre by taking another's electron.", "formula": "Mg8Zn7O16Nb", "nearest_dopants_apart_ang": 7.6, "vectors_ang": [[0.0, -5.614, 5.153], [0.0, 5.614, 5.153], [-6.529, 0.0, -5.153]]}, "structure": {"method": "r²SCAN in VASP 6.6.1 (our patched build), on a k-mesh of 4×4×4, shifted off Γ, with our own optimiser. PBEsol first relaxed 7 starts with no symmetry in a cell of 64 atoms: the dopant on its site, with its neighbours moved out or in, with a bond broken in either of two ways, and shaken. r²SCAN then relaxed the lowest few there, each with the symmetry that it nearly had, and the best once more with no symmetry and a bond stretched. That search was repeated in a cell of 32 atoms, where free electrons cost more, and its best form, if new, was tried too. The lowest, and up to five others that might be lower at this concentration, were then relaxed in this cell. A form with less symmetry is taken only if it's lower by about 0.03 eV. In r²SCAN, a dopant whose valence differs from the replaced atom's began with a moment, and unless one is given lost it, or was lower without it. A hybrid's own relaxation, which wasn't run, might trap a carrier that this leaves free. This form came from a start that we added for this case, in this cell. ", "known_error": "The search can miss a lower form for a dopant with two or more spare electrons. ", "site": "Zn site, beside 4 O", "point_group": "m", "keeps_the_site's_symmetry": true, "dopant's_move_ang": 0.24, "bonds_ang": ["O 1.866", "O 2.009", "O 2.036", "O 2.036", "O 2.115"], "moment_bohr_magnetons": 1.0, "the_replaced_atom's_bonds_ang": ["O 1.972", "O 1.983", "O 1.983", "O 1.991"], "atoms_near_the_dopant_ang": ["Nb 0.000 0.000 0.000", "O 0.000 1.862 0.123", "O 0.000 -0.328 1.982", "O -1.752 -1.027 0.159", "O 1.751 -1.027 0.159", "O 0.000 -0.081 -2.113", "Mg 1.738 -1.103 2.212", "Mg -1.738 -1.103 2.212", "Zn 0.000 1.880 -2.636", "Zn 0.000 1.464 2.960", "Mg -1.685 2.837 -0.178", "Mg 1.685 2.837 -0.178", "Mg -1.608 -1.003 -2.739", "Mg 1.608 -1.003 -2.739", "Mg 1.635 -2.967 -0.286", "Mg -1.635 -2.967 -0.286", "Zn -3.437 -0.014 -0.313", "Zn 3.437 -0.014 -0.313", "O 0.000 -3.462 0.630", "O -3.253 1.822 0.355", "O 3.253 1.823 0.355"], "other_forms": [{"energy_over_it_eV": 0.24, "site": "Zn site, beside 4 O", "point_group": "m", "keeps_the_site's_symmetry": true, "dopant's_move_ang": 0.34, "bonds_ang": ["O 2.020", "O 2.028", "O 2.028", "O 2.175"], "moment_bohr_magnetons": 2.06}], "notes": ["Here the host is distorted throughout the cell, which changes its bands too.", "Another site or form lies close, and the other methods might prefer it."]}, "lattice_strain": {"method": "r²SCAN in VASP 6.6.1 (our patched build): the doped cell's stress, less the undoped cell's and corrected for the plane waves' cutoff and the forces left on its atoms, over the host's stiffness. This is the strain that would free the cell, to first order, averaged over the dopant's orientations. It includes the free carriers' own effect. The bands below are at the undoped lattice, and the gap's further change is the undoped host's under this strain, in r²SCAN.", "known_error": "Against measured lattices, for 17 dopants in Si, Ge, diamond, GaAs, GaSb and two oxides, the median error in the strain over the dopants' density was 0.25 Å³, or 9%, with every sign right, which passed our check. In those oxides, Nb's in SrTiO₃ was 1% too large, and Sn's in In₂O₃ 37% too small. It has no layered host.", "mean_linear_strain_percent": 1.097, "by_axis_percent": {"along a": -0.326, "along b": 0.207, "along c": 3.411}, "linear_strain_over_the_dopants'_density_ang3": 4.14, "gap's_further_change_eV": -0.155}, "bands": {"method": "Each method is a self-consistent run in VASP 6.6.1 (our patched build) on the structure above, with a Gaussian smearing of 0.08 eV and no spin–orbit coupling. Our own script unfolds its orbitals by projecting them on the host's Bloch states. A doped cell's band edge is where most of the weight of the host's edge state has gone, so the dopant's own states may lie in the gap beyond it. Where the dopant splits degenerate states, an edge or valley is the mean of those that fold onto one k-point of the cell. Changes are from the same cell with no dopant, and an edge's own shift is against the mean potential at the cores of the host's atoms beyond the dopant's neighbours. A share on an atom is that of the weight within all the atoms' spheres. Carriers count as free where over half of their orbital (or 35%, if that gives a whole number of them) lies on the host's few states nearest the edge, or nearly all on its nearest dozen, and the edge itself holds some. Two filled orbitals that share one such state evenly count as one. The plane waves reach 430 eV, with the PAW files Mg_GW, Nb_sv, O_GW and Zn_GW. Levels are from the doped cell's valence edge, and their ranges are over the k-points that were run. The dopant's own are the states with over a quarter of their weight on it, within the energies that were looked at. For these levels, an edge that isn't well defined is taken as the undoped cell's, aligned by the potential at the cores, or, in a cell with no free carriers or partly filled band, as its lowest empty level, if that is higher.", "known_error": "Which of a dopant's carriers are bound, and its own levels, weren't checked against measurements, and one dopant in a cell can't be a mixture of charge states. Mo on 6.25% of In₂O₃'s In sites has no free electrons here in HSE06, though measured Mo-doped films have 2 to 5×10²⁰ cm⁻³. In our tests on F in ZnO and Al in Si, a cutoff of 620 eV with finer grids moved the meta-GGAs' change of gap, Fermi level and mass by at most 1%. For Al in 54 atoms of Si, a finer k-mesh moved HSE06's by 3%, 1% and under 1%. The array's shape matters. For 147 dopants in two shapes of cell, scaled to one concentration, r²SCAN's change of gap differed by a median of 0.012 eV (28% of it), and for one in ten by over 0.04 eV, or more than its own size. ", "HSE06, a screened hybrid": {"k_mesh": "3×3×3, through Γ", "spin": "It was started with a moment, and the array's moments are all parallel. An edge's level is the two spins' mean.", "outcome": "It gives no free carriers.", "moment_bohr_magnetons": {"cell": 1.0, "in_the_dopant's_sphere": 0.79, "in_its_neighbours'": 0.02}, "undoped_gap_eV": 3.845, "conduction_edge": {"note": "It isn't well defined, since the dopant spreads its weight over levels that lie well apart.", "split_in_the_minority_spin_between": [{"shift_eV": -1.311, "weight_percent": 49}, {"shift_eV": 1.303, "weight_percent": 37}]}, "valence_edge": {"shift_eV": -0.208, "weight_kept_percent": 66, "on_the_dopant_percent": 0.4, "split_in_the_majority_spin_between": [{"shift_eV": -0.504, "weight_percent": 17}, {"shift_eV": -0.11, "weight_percent": 48}], "minority_spin_over_majority_eV": 0.008}, "gap_between_the_cell's_filled_and_empty_bands_at_the_k_points_run_eV": 1.76, "impurity_bands_in_the_gap": [{"spin": "majority", "range_at_its_few_k_points_eV": [2.74, 3.47], "on_the_dopant_percent": 42, "on_its_neighbours_percent": 7, "can_hold_electrons": 2}, {"spin": "minority", "range_at_its_few_k_points_eV": [2.74, 3.48], "on_the_dopant_percent": 3, "on_its_neighbours_percent": 2, "can_hold_electrons": 1}], "dopant's_own_levels": [{"shell": "d", "lies": "in the gap", "spin": "majority", "mean_eV": 3.31, "range_eV": [3.29, 3.33], "filled_percent": 100, "on_the_dopant_percent": 79}, {"shell": "d", "lies": "in the conduction band", "spin": "majority", "mean_eV": 5.81, "range_eV": [5.24, 6.08], "filled_percent": 0, "on_the_dopant_percent": 61}, {"shell": "d", "lies": "in the conduction band", "spin": "majority", "mean_eV": 6.51, "range_eV": [6.34, 6.79], "filled_percent": 0, "on_the_dopant_percent": 63}, {"shell": "d", "lies": "in the conduction band", "spin": "minority", "mean_eV": 6.61, "range_eV": [6.01, 7.09], "filled_percent": 0, "on_the_dopant_percent": 65}], "energies_looked_at_eV": [-1.1, 8.7], "notes": ["Its k-mesh is too coarse to give a wide band's mean level or filling, and may part one such band into several entries."]}, "r²SCAN, a meta-GGA": {"k_mesh": "6×6×6, shifted off Γ", "spin": "It was started with a moment, and the array's moments are all parallel. An edge's level is the two spins' mean.", "outcome": "It gives no free carriers.", "moment_bohr_magnetons": {"cell": 1.0, "in_the_dopant's_sphere": 0.78, "in_its_neighbours'": 0.03}, "undoped_gap_eV": 2.657, "conduction_edge": {"note": "It isn't well defined, since the dopant spreads its weight over levels that lie well apart.", "split_in_the_minority_spin_between": [{"shift_eV": -0.776, "weight_percent": 55}, {"shift_eV": 1.358, "weight_percent": 31}]}, "valence_edge": {"shift_eV": -0.204, "weight_kept_percent": 64, "on_the_dopant_percent": 0.3, "split_in_the_majority_spin_between": [{"shift_eV": -0.508, "weight_percent": 15}, {"shift_eV": -0.112, "weight_percent": 49}], "minority_spin_over_majority_eV": 0.006}, "gap_between_the_cell's_filled_and_empty_bands_at_the_k_points_run_eV": 0.734, "impurity_bands_in_the_gap": [{"spin": "majority", "mean_eV": 2.69, "range_eV": [2.08, 2.89], "filled_percent": 100, "on_the_dopant_percent": 5, "on_its_neighbours_percent": 2, "can_hold_electrons": 1}, {"spin": "minority", "mean_eV": 2.7, "range_eV": [2.08, 2.9], "filled_percent": 100, "on_the_dopant_percent": 3, "on_its_neighbours_percent": 2, "can_hold_electrons": 1}, {"spin": "majority", "range_eV": [3.27, 3.33], "filled_percent": 100, "on_the_dopant_percent": 80, "on_its_neighbours_percent": 12, "can_hold_electrons": 1}], "dopant's_own_levels": [{"shell": "d", "lies": "in the gap", "spin": "majority", "mean_eV": 3.3, "range_eV": [3.27, 3.33], "filled_percent": 100, "on_the_dopant_percent": 80}, {"shell": "d", "lies": "in the conduction band", "spin": "majority", "mean_eV": 4.92, "range_eV": [4.08, 5.49], "filled_percent": 0, "on_the_dopant_percent": 61}, {"shell": "d", "lies": "in the conduction band", "spin": "minority", "mean_eV": 5.35, "range_eV": [4.52, 5.97], "filled_percent": 0, "on_the_dopant_percent": 65}], "energies_looked_at_eV": [-1.0, 7.6]}, "TASK, a meta-GGA made for band gaps": {"k_mesh": "6×6×6, shifted off Γ", "spin": "It was started with a moment, and the array's moments are all parallel. An edge's level is the two spins' mean.", "outcome": "It gives no free carriers.", "moment_bohr_magnetons": {"cell": 1.0, "in_the_dopant's_sphere": 0.84, "in_its_neighbours'": -0.02}, "undoped_gap_eV": 3.776, "conduction_edge": {"note": "It isn't well defined, since the dopant spreads its weight over levels that lie well apart.", "split_in_the_minority_spin_between": [{"shift_eV": -1.434, "weight_percent": 40}, {"shift_eV": 1.139, "weight_percent": 38}, {"shift_eV": 1.727, "weight_percent": 9}]}, "valence_edge": {"shift_eV": -0.207, "weight_kept_percent": 63, "on_the_dopant_percent": 0.3, "split_in_the_majority_spin_between": [{"shift_eV": -0.512, "weight_percent": 14}, {"shift_eV": -0.122, "weight_percent": 49}], "minority_spin_over_majority_eV": 0.003}, "gap_between_the_cell's_filled_and_empty_bands_at_the_k_points_run_eV": 1.029, "impurity_bands_in_the_gap": [{"spin": "majority", "mean_eV": 2.96, "range_eV": [2.54, 3.13], "filled_percent": 100, "on_the_dopant_percent": 5, "on_its_neighbours_percent": 2, "can_hold_electrons": 1}, {"spin": "minority", "mean_eV": 2.98, "range_eV": [2.55, 3.14], "filled_percent": 100, "on_the_dopant_percent": 3, "on_its_neighbours_percent": 2, "can_hold_electrons": 1}, {"spin": "majority", "mean_eV": 3.57, "range_eV": [3.55, 3.58], "filled_percent": 100, "on_the_dopant_percent": 80, "on_its_neighbours_percent": 12, "can_hold_electrons": 1}], "dopant's_own_levels": [{"shell": "d", "lies": "in the gap", "spin": "majority", "mean_eV": 3.57, "range_eV": [3.55, 3.58], "filled_percent": 100, "on_the_dopant_percent": 80}, {"shell": "d", "lies": "in the conduction band", "spin": "majority", "mean_eV": 4.77, "range_eV": [4.63, 4.83], "filled_percent": 0, "on_the_dopant_percent": 76}, {"shell": "d", "lies": "in the conduction band", "spin": "majority", "mean_eV": 5.65, "range_eV": [5.31, 6.03], "filled_percent": 0, "on_the_dopant_percent": 61}, {"shell": "d", "lies": "in the conduction band", "spin": "minority", "mean_eV": 6.01, "range_eV": [5.15, 6.68], "filled_percent": 0, "on_the_dopant_percent": 67}, {"shell": "d", "lies": "in the conduction band", "spin": "majority", "mean_eV": 8.07, "range_eV": [7.34, 9.13], "filled_percent": 0, "on_the_dopant_percent": 34}], "energies_looked_at_eV": [-1.1, 8.1]}, "LAK, a meta-GGA made for gaps and bonding": {"k_mesh": "6×6×6, shifted off Γ", "spin": "It was started with a moment, and the array's moments are all parallel. An edge's level is the two spins' mean.", "outcome": "It gives no free carriers.", "moment_bohr_magnetons": {"cell": 1.0, "in_the_dopant's_sphere": 0.79, "in_its_neighbours'": 0.04}, "undoped_gap_eV": 2.852, "conduction_edge": {"note": "It isn't well defined, since the dopant spreads its weight over levels that lie well apart.", "split_in_the_minority_spin_between": [{"shift_eV": -0.846, "weight_percent": 53}, {"shift_eV": 1.326, "weight_percent": 33}]}, "valence_edge": {"shift_eV": -0.203, "weight_kept_percent": 64, "on_the_dopant_percent": 0.3, "split_in_the_majority_spin_between": [{"shift_eV": -0.491, "weight_percent": 17}, {"shift_eV": -0.105, "weight_percent": 48}], "minority_spin_over_majority_eV": 0.005}, "gap_between_the_cell's_filled_and_empty_bands_at_the_k_points_run_eV": 0.988, "impurity_bands_in_the_gap": [{"spin": "majority", "mean_eV": 2.78, "range_eV": [2.21, 2.98], "filled_percent": 100, "on_the_dopant_percent": 5, "on_its_neighbours_percent": 2, "can_hold_electrons": 1}, {"spin": "minority", "mean_eV": 2.79, "range_eV": [2.21, 2.99], "filled_percent": 100, "on_the_dopant_percent": 3, "on_its_neighbours_percent": 2, "can_hold_electrons": 1}, {"spin": "majority", "mean_eV": 3.17, "range_eV": [3.14, 3.19], "filled_percent": 100, "on_the_dopant_percent": 80, "on_its_neighbours_percent": 12, "can_hold_electrons": 1}], "dopant's_own_levels": [{"shell": "d", "lies": "in the gap", "spin": "majority", "mean_eV": 3.17, "range_eV": [3.14, 3.19], "filled_percent": 100, "on_the_dopant_percent": 80}, {"shell": "d", "lies": "in the conduction band", "spin": "majority", "mean_eV": 5.0, "range_eV": [4.21, 5.54], "filled_percent": 0, "on_the_dopant_percent": 63}, {"shell": "d", "lies": "in the conduction band", "spin": "minority", "mean_eV": 5.48, "range_eV": [4.71, 6.04], "filled_percent": 0, "on_the_dopant_percent": 66}], "energies_looked_at_eV": [-1.0, 7.7]}}, "run_times": ["PBEsol relaxation of a doped cell in VASP, 14 runs (32 to 64 atoms): 174 to 1,738 s each on 8 vCPUs (AMD EPYC, Intel Xeon).", "r²SCAN relaxation of a doped cell in VASP, 9 runs (32 to 64 atoms): 684 to 3,541 s each on 32 vCPUs (AMD EPYC, Intel Xeon).", "r²SCAN stress of the doped cell in VASP (32 atoms): 1,338 s on 32 vCPUs (AMD EPYC).", "r²SCAN stress of the undoped cell in VASP (32 atoms): 444 s on 32 vCPUs (AMD EPYC).", "r²SCAN bands of the doped cell in VASP (32 atoms): 667 s on 32 vCPUs (Intel Xeon).", "r²SCAN bands of the undoped cell in VASP (32 atoms): 320 s on 32 vCPUs (Intel Xeon).", "TASK bands of the doped cell in VASP (32 atoms): 691 s on 32 vCPUs (Intel Xeon).", "TASK bands of the undoped cell in VASP (32 atoms): 360 s on 32 vCPUs (AMD EPYC).", "LAK bands of the doped cell in VASP (32 atoms): 793 s on 32 vCPUs (AMD EPYC).", "LAK bands of the undoped cell in VASP (32 atoms): 337 s on 32 vCPUs (AMD EPYC).", "HSE06 bands of the doped cell in VASP (32 atoms): 3,563 s on 32 vCPUs (Intel Xeon).", "HSE06 bands of the undoped cell in VASP (32 atoms): 1,768 s on 32 vCPUs (Intel Xeon)."]}